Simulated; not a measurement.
{"material": "amorphous Al₂Hf₂O₇ on Si", "family": "amorphous insulators on silicon, germanium and other cubic channels", "design": {"channel": "Si", "host": "Al", "guest": "Hf", "share": 0.5, "nitrogen": 0}, "what": "one periodic stack of amorphous Al₂Hf₂O₇ and Si(001), with two interfaces", "formula": "Al22Hf22O93Si88", "method": "A stack is periodic, with two abrupt interfaces on Si(001), and has no native oxide, interlayer, hydrogen or fixed charge. The insulator has just enough extra anions to take the electrons of the faces' cut bonds. The insulator was melted and quenched between the faces by the learned potential PET-MAD, with every mass set to 25 u, under restraints that keep the channel whole, its back bonds free of anions, the anions apart and the film unpolarised. Then r²SCAN relaxed it for up to about eight steps at one k-point, with the channel's inner planes held, and lined up the two sides by the potentials at their atoms. The insulator's edges are medians over 6 cells of the glass alone, which PET-MAD quenched and r²SCAN relaxed. They are from PBE0 with 1/ε∞ of exact exchange, in one snapshot of PET-MAD's zero-point and 300 K vibrations. The channel's edges are HSE06's at r²SCAN's lattice, with the valence edge raised as spin–orbit coupling raises r²SCAN's. The code is our DFT code, but for the channel's lattice and spin–orbit shift and the glass's ε∞, which are VASP's.", "check_against_measurements": {"summary": "This method failed its check, against internal photoemission from one group on 12 channels and photoemission from seven groups on silicon. Between channels, a change in the insulator's conduction edge over the channel's valence edge was 0.68 eV off (root mean square), where 0.5 was allowed and predicting no change gives 0.70. A change of insulator was 0.69 eV off for electrons, against 0.64, and 0.87 for holes, against 0.92. Without silica, both were about twice as far off as predicting no change. Against internal photoemission, the conduction edges of insulators other than silica lay 0.5 eV too low on silicon, on average, and 0.5 eV too high on germanium. Barriers for holes were 0.7 eV too high on average, and Al₂O₃'s and HfO₂'s on silicon 0.9 to 2.3 eV too high. Nine of the alloy channels weren't compared, SiGe among them. The channel's gap, which the barrier for electrons subtracts, is unchecked, as are the density, the permittivity and the bonds.", "properties": {}}, "caveats": ["The potential feels no long-range field, and it sets where the ions near the interface end up, and so the interface's dipole. Melting eight pairs again in r²SCAN moved their mean barriers by up to 0.7 eV, and the standard errors leave that out.", "A stack has a gap if r²SCAN gives it over 0.3 eV at its one k-point. The others are averaged in, and the mean is unsound if they are the majority.", "By our own rule, a cell is partly crystallised if its cations' strongest Bragg peak is over half a perfect crystal's. Glassy ones have 0.15 to 0.4 of it, and some lie between.", "The hybrid's gaps of these glasses can miss those of real films by about 2 eV either way. Silica's is 9.9 eV against a measured 8.9 (Afanas'ev and Stesmans, 2000)."], "against_photoemission": "In this design's mean, the insulator's conduction edge over the channel's valence edge is 0.53 eV below one group's measured value, and the barrier for holes is 1.50 eV above one group's measured value.", "this_stack": {"electron_barrier_ev": 1.412, "hole_barrier_ev": null, "r2scan_gap_at_one_k_point_ev": 1.25}, "mean_of_all_stacks": {"electron_barrier_ev": 1.531, "hole_barrier_ev": null, "percent_with_a_gap": 100.0}, "partly_crystallised": false, "strongest_bragg_peak_of_the_cations": 0.22, "mean_atom_of_the_channel_faces": {"bonds_to_insulator_anions": 2.0, "bonds_to_insulator_cations": 0.0, "bonds_along_the_face": 0.0, "share_with_under_four_bonds": 0.0}, "largest_force_left_ev_angstrom": 0.099, "quench_ps": 14.1, "structure_from_learned_potential": {"lattice_angstrom": [[10.88, 0.0, 0.0], [0.0, 10.88, 0.0], [0.0, 0.0, 30.368]], "sites_fractional": [["Si", 0.0422, 0.0151, 0.4466], ["Si", 0.233, 0.2334, 0.4461], ["Si", 0.9752, 0.4921, 0.447], ["Si", 0.2726, 0.7247, 0.4542], ["Si", 0.5349, 0.0156, 0.4445], ["Si", 0.7743, 0.27, 0.4494], ["Si", 0.5305, 0.5311, 0.447], ["Si", 0.7375, 0.7356, 0.4486], ["Si", 0.1261, 0.3819, 0.4042], ["Si", 0.3775, 0.1201, 0.4047], ["Si", 0.1424, 0.8619, 0.4066], ["Si", 0.3876, 0.6256, 0.4004], ["Si", 0.6305, 0.3759, 0.4057], ["Si", 0.8847, 0.123, 0.4063], ["Si", 0.6353, 0.8735, 0.401], ["Si", 0.8735, 0.6297, 0.4016], ["Si", 0.0019, 0.2529, 0.3593], ["Si", 0.2534, 0.9956, 0.3593], ["Si", 0.0047, 0.7534, 0.3596], ["Si", 0.2535, 0.5015, 0.3587], ["Si", 0.5009, 0.2516, 0.3605], ["Si", 0.7579, 0.0044, 0.3587], ["Si", 0.5047, 0.7553, 0.3568], ["Si", 0.7495, 0.5011, 0.3581], ["Si", 0.125, 0.125, 0.3135], ["Si", 0.375, 0.375, 0.3135], ["Si", 0.125, 0.625, 0.3135], ["Si", 0.375, 0.875, 0.3135], ["Si", 0.625, 0.125, 0.3135], ["Si", 0.875, 0.375, 0.3135], ["Si", 0.625, 0.625, 0.3135], ["Si", 0.875, 0.875, 0.3135], ["Si", 0.0, 0.0, 0.2687], ["Si", 0.25, 0.25, 0.2687], ["Si", 0.0, 0.5, 0.2687], ["Si", 0.25, 0.75, 0.2687], ["Si", 0.5, 0.0, 0.2687], ["Si", 0.75, 0.25, 0.2687], ["Si", 0.5, 0.5, 0.2687], ["Si", 0.75, 0.75, 0.2687], ["Si", 0.125, 0.375, 0.2239], ["Si", 0.375, 0.125, 0.2239], ["Si", 0.125, 0.875, 0.2239], ["Si", 0.375, 0.625, 0.2239], ["Si", 0.625, 0.375, 0.2239], ["Si", 0.875, 0.125, 0.2239], ["Si", 0.625, 0.875, 0.2239], ["Si", 0.875, 0.625, 0.2239], ["Si", 0.0, 0.25, 0.1791], ["Si", 0.25, 0.0, 0.1791], ["Si", 0.0, 0.75, 0.1791], ["Si", 0.25, 0.5, 0.1791], ["Si", 0.5, 0.25, 0.1791], ["Si", 0.75, 0.0, 0.1791], ["Si", 0.5, 0.75, 0.1791], ["Si", 0.75, 0.5, 0.1791], ["Si", 0.125, 0.125, 0.1343], ["Si", 0.375, 0.375, 0.1343], ["Si", 0.125, 0.625, 0.1343], ["Si", 0.375, 0.875, 0.1343], ["Si", 0.625, 0.125, 0.1343], ["Si", 0.875, 0.375, 0.1343], ["Si", 0.625, 0.625, 0.1343], ["Si", 0.875, 0.875, 0.1343], ["Si", 0.9996, 0.9967, 0.0892], ["Si", 0.2494, 0.2557, 0.0909], ["Si", 0.9931, 0.5049, 0.0877], ["Si", 0.2484, 0.7548, 0.0882], ["Si", 0.4966, 0.9976, 0.0902], ["Si", 0.7497, 0.2543, 0.0896], ["Si", 0.4992, 0.4993, 0.0885], ["Si", 0.746, 0.7529, 0.0867], ["Si", 0.1272, 0.3813, 0.046], ["Si", 0.374, 0.1284, 0.0483], ["Si", 0.1249, 0.8797, 0.0408], ["Si", 0.3716, 0.6253, 0.0447], ["Si", 0.6299, 0.3797, 0.0427], ["Si", 0.8704, 0.1224, 0.0468], ["Si", 0.6073, 0.87, 0.0418], ["Si", 0.8695, 0.6306, 0.0388], ["Si", 0.0226, 0.2291, 0.0074], ["Si", 0.2342, 0.0335, 0.0002], ["Si", 0.0127, 0.7429, 0.9941], ["Si", 0.2224, 0.5325, 0.9999], ["Si", 0.5093, 0.2391, 0.0038], ["Si", 0.7135, 0.0241, 0.0049], ["Si", 0.5028, 0.7193, 0.9933], ["Si", 0.7245, 0.5234, 0.9923], ["O", 0.0133, 0.2523, 0.8676], ["O", 0.4755, 0.3573, 0.6325], ["O", 0.1237, 0.4248, 0.5576], ["O", 0.2335, 0.1928, 0.607], ["Al", 0.0878, 0.5445, 0.6719], ["O", 0.1006, 0.4778, 0.8203], ["Hf", 0.8149, 0.0442, 0.6016], ["O", 0.7666, 0.4772, 0.9423], ["O", 0.4896, 0.1744, 0.8973], ["O", 0.2775, 0.4966, 0.9526], ["Al", 0.4344, 0.3289, 0.9094], ["O", 0.5568, 0.3231, 0.7413], ["O", 0.3231, 0.1295, 0.7257], ["O", 0.6293, 0.9884, 0.5816], ["Al", 0.1987, 0.7851, 0.7193], ["Hf", 0.1581, 0.8064, 0.8348], ["Hf", 0.5324, 0.7388, 0.712], ["O", 0.8351, 0.3928, 0.7525], ["Hf", 0.0919, 0.3117, 0.6162], ["O", 0.9036, 0.9485, 0.6545], ["O", 0.7507, 0.9726, 0.957], ["O", 0.6128, 0.1341, 0.9822], ["Al", 0.3707, 0.1203, 0.5848], ["O", 0.2077, 0.9535, 0.7918], ["O", 0.5475, 0.949, 0.8864], ["Al", 0.4404, 0.8642, 0.5306], ["O", 0.1012, 0.709, 0.6767], ["Al", 0.2048, 0.5003, 0.902], ["O", 0.5353, 0.4423, 0.8937], ["O", 0.8862, 0.3741, 0.4548], ["O", 0.789, 0.7974, 0.493], ["O", 0.49, 0.6017, 0.6511], ["Al", 0.3755, 0.7196, 0.8955], ["O", 0.4908, 0.2151, 0.5608], ["O", 0.74, 0.7131, 0.893], ["O", 0.3521, 0.4969, 0.7855], ["O", 0.3716, 0.5122, 0.574], ["O", 0.8699, 0.1739, 0.72], ["O", 0.4964, 0.6727, 0.8582], ["O", 0.1739, 0.706, 0.7739], ["O", 0.371, 0.9803, 0.5591], ["Al", 0.0037, 0.538, 0.5496], ["Hf", 0.8091, 0.5173, 0.6167], ["O", 0.0353, 0.1458, 0.7844], ["O", 0.8558, 0.6476, 0.774], ["Hf", 0.897, 0.3576, 0.9117], ["O", 0.7284, 0.6748, 0.6221], ["O", 0.7071, 0.397, 0.649], ["O", 0.0438, 0.4856, 0.9035], ["O", 0.6343, 0.5206, 0.8104], ["Al", 0.3635, 0.4797, 0.6353], ["O", 0.1015, 0.2242, 0.6792], ["Al", 0.8769, 0.9069, 0.5193], ["O", 0.6545, 0.0758, 0.7404], ["O", 0.6945, 0.0579, 0.6545], ["O", 0.4653, 0.9744, 0.7979], ["O", 0.4317, 0.7476, 0.9476], ["Hf", 0.6272, 0.1129, 0.5271], ["Hf", 0.3663, 0.0302, 0.8952], ["O", 0.8112, 0.9954, 0.8799], ["O", 0.7152, 0.2222, 0.5834], ["O", 0.8026, 0.0487, 0.5316], ["O", 0.5479, 0.8395, 0.652], ["Hf", 0.5647, 0.4366, 0.6877], ["Hf", 0.8801, 0.8235, 0.8893], ["Al", 0.987, 0.5475, 0.8523], ["Al", 0.5132, 0.5631, 0.5479], ["Al", 0.4812, 0.5842, 0.8061], ["O", 0.9125, 0.891, 0.5757], ["O", 0.5379, 0.9595, 0.4965], ["O", 0.0052, 0.9429, 0.4904], ["Al", 0.0666, 0.9938, 0.7631], ["O", 0.4641, 0.5045, 0.4961], ["O", 0.9674, 0.447, 0.6498], ["O", 0.3534, 0.8007, 0.4888], ["O", 0.5067, 0.7245, 0.7777], ["O", 0.4321, 0.3049, 0.9661], ["Al", 0.5748, 0.7147, 0.6167], ["O", 0.2282, 0.6017, 0.4824], ["O", 0.7809, 0.1765, 0.8139], ["O", 0.7343, 0.848, 0.8169], ["O", 0.9208, 0.9188, 0.7553], ["O", 0.6339, 0.632, 0.4641], ["O", 0.9653, 0.796, 0.9468], ["Al", 0.3394, 0.0536, 0.7798], ["Al", 0.1825, 0.5319, 0.7745], ["Al", 0.5881, 0.3257, 0.5934], ["O", 0.3087, 0.0018, 0.9552], ["O", 0.6149, 0.623, 0.9812], ["O", 0.5141, 0.7262, 0.5613], ["Hf", 0.2736, 0.4619, 0.5192], ["O", 0.6204, 0.1345, 0.4589], ["Hf", 0.0202, 0.8269, 0.626], ["O", 0.134, 0.1284, 0.4614], ["O", 0.7769, 0.2239, 0.9001], ["O", 0.2271, 0.1142, 0.8687], ["O", 0.9872, 0.6456, 0.5931], ["Hf", 0.1877, 0.2671, 0.8363], ["O", 0.374, 0.4332, 0.6977], ["O", 0.6387, 0.5749, 0.7232], ["O", 0.8403, 0.4777, 0.8585], ["O", 0.1233, 0.1305, 0.9879], ["O", 0.1581, 0.9401, 0.6271], ["O", 0.2865, 0.3669, 0.8804], ["O", 0.3545, 0.7755, 0.7089], ["Hf", 0.2302, 0.0715, 0.6673], ["O", 0.4118, 0.0679, 0.6403], ["Hf", 0.7215, 0.2321, 0.7582], ["O", 0.1172, 0.6359, 0.9874], ["Hf", 0.3612, 0.3132, 0.7488], ["O", 0.9572, 0.2997, 0.9676], ["Al", 0.8121, 0.7981, 0.7703], ["O", 0.2866, 0.302, 0.4899], ["O", 0.9501, 0.2043, 0.5885], ["O", 0.3166, 0.858, 0.869], ["Hf", 0.0111, 0.3023, 0.7345], ["Hf", 0.6661, 0.0834, 0.9123], ["O", 0.8777, 0.4369, 0.5614], ["O", 0.7059, 0.8292, 0.7249], ["O", 0.3514, 0.2053, 0.8048], ["O", 0.9991, 0.7084, 0.854], ["Al", 0.5557, 0.9925, 0.6344], ["Al", 0.8419, 0.2811, 0.5522], ["O", 0.0895, 0.4908, 0.7264], ["Hf", 0.5592, 0.8513, 0.8289], ["O", 0.9959, 0.5605, 0.4938], ["Al", 0.7517, 0.5319, 0.7672], ["O", 0.2421, 0.6432, 0.8767], ["O", 0.2007, 0.4668, 0.6395], ["O", 0.18, 0.3226, 0.7669], ["O", 0.7501, 0.2632, 0.5041], ["O", 0.0189, 0.9339, 0.8455], ["Hf", 0.921, 0.1072, 0.8444], ["O", 0.1443, 0.9462, 0.7128], ["Hf", 0.7888, 0.9967, 0.7086], ["Hf", 0.6741, 0.547, 0.8792], ["O", 0.6299, 0.4742, 0.5712]]}, "structure_after_r2scan": {"lattice_angstrom": [[10.88, 0.0, 0.0], [0.0, 10.88, 0.0], [0.0, 0.0, 30.368]], "sites_fractional": [["Si", 0.0385, 0.0141, 0.4466], ["Si", 0.2289, 0.2313, 0.4458], ["Si", 0.9729, 0.4896, 0.4473], ["Si", 0.2683, 0.7231, 0.4532], ["Si", 0.5285, 0.0132, 0.4436], ["Si", 0.7739, 0.2694, 0.4491], ["Si", 0.5277, 0.5293, 0.4465], ["Si", 0.7333, 0.7335, 0.4484], ["Si", 0.124, 0.3809, 0.4045], ["Si", 0.3735, 0.1195, 0.4045], ["Si", 0.1381, 0.8604, 0.4069], ["Si", 0.3851, 0.6243, 0.4002], ["Si", 0.6286, 0.3737, 0.4061], ["Si", 0.8816, 0.1214, 0.4064], ["Si", 0.6317, 0.8717, 0.401], ["Si", 0.8715, 0.6278, 0.4022], ["Si", 1.0, 0.2513, 0.3592], ["Si", 0.2507, 0.9936, 0.359], ["Si", 0.0023, 0.7515, 0.3594], ["Si", 0.2514, 0.4997, 0.3584], ["Si", 0.4998, 0.2499, 0.3602], ["Si", 0.7558, 0.0029, 0.3587], ["Si", 0.5028, 0.7532, 0.3564], ["Si", 0.7478, 0.4999, 0.3582], ["Si", 0.125, 0.125, 0.3135], ["Si", 0.375, 0.375, 0.3135], ["Si", 0.125, 0.625, 0.3135], ["Si", 0.375, 0.875, 0.3135], ["Si", 0.625, 0.125, 0.3135], ["Si", 0.875, 0.375, 0.3135], ["Si", 0.625, 0.625, 0.3135], ["Si", 0.875, 0.875, 0.3135], ["Si", 0.0, 0.0, 0.2687], ["Si", 0.25, 0.25, 0.2687], ["Si", 0.0, 0.5, 0.2687], ["Si", 0.25, 0.75, 0.2687], ["Si", 0.5, 0.0, 0.2687], ["Si", 0.75, 0.25, 0.2687], ["Si", 0.5, 0.5, 0.2687], ["Si", 0.75, 0.75, 0.2687], ["Si", 0.125, 0.375, 0.2239], ["Si", 0.375, 0.125, 0.2239], ["Si", 0.125, 0.875, 0.2239], ["Si", 0.375, 0.625, 0.2239], ["Si", 0.625, 0.375, 0.2239], ["Si", 0.875, 0.125, 0.2239], ["Si", 0.625, 0.875, 0.2239], ["Si", 0.875, 0.625, 0.2239], ["Si", 0.0, 0.25, 0.1791], ["Si", 0.25, 0.0, 0.1791], ["Si", 0.0, 0.75, 0.1791], ["Si", 0.25, 0.5, 0.1791], ["Si", 0.5, 0.25, 0.1791], ["Si", 0.75, 0.0, 0.1791], ["Si", 0.5, 0.75, 0.1791], ["Si", 0.75, 0.5, 0.1791], ["Si", 0.125, 0.125, 0.1343], ["Si", 0.375, 0.375, 0.1343], ["Si", 0.125, 0.625, 0.1343], ["Si", 0.375, 0.875, 0.1343], ["Si", 0.625, 0.125, 0.1343], ["Si", 0.875, 0.375, 0.1343], ["Si", 0.625, 0.625, 0.1343], ["Si", 0.875, 0.875, 0.1343], ["Si", 0.9993, 0.9968, 0.0893], ["Si", 0.2499, 0.2552, 0.0911], ["Si", 0.9936, 0.5041, 0.0879], ["Si", 0.2488, 0.7541, 0.0886], ["Si", 0.4973, 0.9966, 0.0902], ["Si", 0.7502, 0.2531, 0.0897], ["Si", 0.4998, 0.4986, 0.0888], ["Si", 0.746, 0.7517, 0.0867], ["Si", 0.1269, 0.38, 0.0461], ["Si", 0.3738, 0.1267, 0.0485], ["Si", 0.1248, 0.8785, 0.0414], ["Si", 0.3716, 0.6237, 0.045], ["Si", 0.6292, 0.3775, 0.0428], ["Si", 0.8698, 0.1213, 0.0463], ["Si", 0.6075, 0.8685, 0.0413], ["Si", 0.8686, 0.628, 0.0389], ["Si", 0.0225, 0.228, 0.0079], ["Si", 0.2331, 0.0324, 0.0014], ["Si", 0.0136, 0.74, 0.996], ["Si", 0.2228, 0.5304, 0.0006], ["Si", 0.5093, 0.2363, 0.0043], ["Si", 0.7145, 0.0217, 0.0043], ["Si", 0.5025, 0.7176, 0.9938], ["Si", 0.7225, 0.5209, 0.993], ["O", 0.0115, 0.2525, 0.8671], ["O", 0.4709, 0.3543, 0.6318], ["O", 0.1174, 0.4224, 0.5577], ["O", 0.2245, 0.1896, 0.6064], ["Al", 0.0826, 0.5419, 0.6719], ["O", 0.0968, 0.4778, 0.8206], ["Hf", 0.8081, 0.0408, 0.6011], ["O", 0.7637, 0.4719, 0.9428], ["O", 0.4869, 0.1741, 0.8969], ["O", 0.2766, 0.4947, 0.9528], ["Al", 0.4316, 0.3281, 0.91], ["O", 0.5495, 0.3201, 0.7407], ["O", 0.3142, 0.1263, 0.7252], ["O", 0.6228, 0.9859, 0.5811], ["Al", 0.1902, 0.7841, 0.7194], ["Hf", 0.1517, 0.8081, 0.836], ["Hf", 0.5239, 0.7361, 0.7119], ["O", 0.8288, 0.3904, 0.7527], ["Hf", 0.0843, 0.3106, 0.6153], ["O", 0.8968, 0.9443, 0.6544], ["O", 0.7517, 0.9715, 0.9558], ["O", 0.6133, 0.1314, 0.9819], ["Al", 0.3604, 0.1153, 0.584], ["O", 0.1971, 0.9541, 0.7926], ["O", 0.5422, 0.9482, 0.8855], ["Al", 0.434, 0.8609, 0.5301], ["O", 0.0934, 0.7065, 0.6771], ["Al", 0.2024, 0.5002, 0.9025], ["O", 0.5332, 0.4405, 0.8938], ["O", 0.8867, 0.3703, 0.4573], ["O", 0.7843, 0.7961, 0.4929], ["O", 0.4813, 0.5994, 0.6513], ["Al", 0.3711, 0.7197, 0.8964], ["O", 0.4808, 0.2095, 0.5596], ["O", 0.74, 0.711, 0.894], ["O", 0.3453, 0.4948, 0.7858], ["O", 0.3658, 0.5081, 0.5733], ["O", 0.863, 0.1704, 0.7195], ["O", 0.4907, 0.6719, 0.8587], ["O", 0.1674, 0.7064, 0.7743], ["O", 0.364, 0.9731, 0.5603], ["Al", 0.9969, 0.5353, 0.5498], ["Hf", 0.8021, 0.5143, 0.6172], ["O", 0.0246, 0.1443, 0.7844], ["O", 0.8491, 0.6444, 0.7729], ["Hf", 0.8979, 0.3563, 0.9121], ["O", 0.7195, 0.6703, 0.6232], ["O", 0.7058, 0.3968, 0.652], ["O", 0.0414, 0.4847, 0.9036], ["O", 0.6294, 0.5196, 0.8109], ["Al", 0.3574, 0.4764, 0.6346], ["O", 0.0946, 0.2219, 0.679], ["Al", 0.8728, 0.9049, 0.5188], ["O", 0.6468, 0.0735, 0.7394], ["O", 0.6872, 0.0532, 0.654], ["O", 0.456, 0.9691, 0.7959], ["O", 0.4301, 0.7474, 0.9482], ["Hf", 0.6216, 0.1095, 0.5259], ["Hf", 0.3627, 0.0302, 0.8961], ["O", 0.7982, 0.9883, 0.8771], ["O", 0.7057, 0.2219, 0.5831], ["O", 0.7966, 0.0455, 0.5319], ["O", 0.539, 0.8376, 0.6517], ["Hf", 0.5581, 0.4339, 0.6873], ["Hf", 0.8782, 0.8238, 0.8919], ["Al", 0.9831, 0.5473, 0.8525], ["Al", 0.5068, 0.5603, 0.5469], ["Al", 0.4753, 0.5812, 0.8068], ["O", 0.9077, 0.8887, 0.5754], ["O", 0.5296, 0.9583, 0.4961], ["O", 0.0017, 0.9431, 0.4908], ["Al", 0.0571, 0.9935, 0.763], ["O", 0.4587, 0.5001, 0.4954], ["O", 0.9621, 0.4436, 0.6506], ["O", 0.3467, 0.7981, 0.4889], ["O", 0.4976, 0.7203, 0.7776], ["O", 0.4315, 0.3018, 0.9664], ["Al", 0.5666, 0.7123, 0.6167], ["O", 0.222, 0.5999, 0.4815], ["O", 0.7713, 0.1746, 0.8131], ["O", 0.7221, 0.8412, 0.815], ["O", 0.9126, 0.9163, 0.7559], ["O", 0.6295, 0.6303, 0.4647], ["O", 0.9655, 0.7944, 0.9487], ["Al", 0.3307, 0.0512, 0.7792], ["Al", 0.1768, 0.5328, 0.7748], ["Al", 0.5751, 0.3213, 0.5903], ["O", 0.3063, 0.0003, 0.9557], ["O", 0.6136, 0.6206, 0.9806], ["O", 0.5076, 0.7225, 0.5612], ["Hf", 0.2675, 0.4603, 0.5178], ["O", 0.6137, 0.132, 0.4586], ["Hf", 0.0134, 0.824, 0.6257], ["O", 0.1296, 0.1275, 0.4618], ["O", 0.7881, 0.2119, 0.8982], ["O", 0.2248, 0.114, 0.8691], ["O", 0.9802, 0.6419, 0.5939], ["Hf", 0.1841, 0.2666, 0.837], ["O", 0.3669, 0.4278, 0.697], ["O", 0.629, 0.5718, 0.7238], ["O", 0.837, 0.4765, 0.8588], ["O", 0.1236, 0.13, 0.988], ["O", 0.151, 0.9364, 0.6275], ["O", 0.2839, 0.3663, 0.8807], ["O", 0.3462, 0.775, 0.7088], ["Hf", 0.2219, 0.0699, 0.6668], ["O", 0.4039, 0.0664, 0.6398], ["Hf", 0.7147, 0.2291, 0.7572], ["O", 0.1181, 0.6339, 0.9875], ["Hf", 0.3535, 0.3101, 0.7482], ["O", 0.9572, 0.2968, 0.9673], ["Al", 0.8046, 0.7945, 0.7695], ["O", 0.281, 0.299, 0.4904], ["O", 0.9411, 0.2028, 0.5888], ["O", 0.3116, 0.8581, 0.8698], ["Hf", 0.0044, 0.2995, 0.7343], ["Hf", 0.6626, 0.0799, 0.9114], ["O", 0.8709, 0.4339, 0.562], ["O", 0.6986, 0.826, 0.724], ["O", 0.3465, 0.202, 0.8041], ["O", 0.9936, 0.708, 0.8548], ["Al", 0.5475, 0.9899, 0.6334], ["Al", 0.8334, 0.2793, 0.5522], ["O", 0.0866, 0.4879, 0.7265], ["Hf", 0.5499, 0.8485, 0.8281], ["O", 0.9908, 0.5595, 0.4942], ["Al", 0.7441, 0.5292, 0.7671], ["O", 0.2376, 0.6436, 0.8774], ["O", 0.195, 0.4649, 0.6392], ["O", 0.1726, 0.3177, 0.7674], ["O", 0.7448, 0.2587, 0.5037], ["O", 0.0144, 0.9352, 0.8497], ["Hf", 0.9092, 0.1094, 0.8461], ["O", 0.1359, 0.945, 0.7132], ["Hf", 0.7811, 0.9936, 0.7082], ["Hf", 0.672, 0.5461, 0.88], ["O", 0.6222, 0.4706, 0.5712]]}, "definitions": "The barrier for holes is the channel's valence edge less the insulator's, and that for electrons is the insulator's conduction edge less the channel's. By our own rule, the glass's valence edge passes over one filled level for every 20 anions, which in oxides usually puts it 0.2 to 0.7 eV under the highest, and with nitrogen can put it further. Its conduction edge passes over up to as many empty levels that are spread over fewer than ten atoms.", "notes_on_the_results": {"why_null": "The main method's barriers for holes are left null, as their mean misses the measurements on this pair by over 1 eV. So are any other method's that miss by as much, and any estimate that is made from them."}, "run_times": ["r²SCAN and HSE06 on the channel's crystal in our DFT code (8 atoms): 26 s on 16 vCPUs (Intel Xeon).", "melt, quench and vibrations of the glass with PET-MAD, 6 runs (110 atoms): 1,183 to 3,055 s each on 4 vCPUs (AMD EPYC, Intel Xeon).", "r²SCAN relaxation of the glass in our DFT code, 6 runs (110 atoms): 103 to 421 s each on 16 vCPUs (AMD EPYC, Intel Xeon).", "levels of the glass in our DFT code, once with HSE06 and twice with dielectric-dependent PBE0, 6 runs (110 atoms): 289 to 497 s each on 16 vCPUs (AMD EPYC).", "melt and quench of the insulator on the channel with PET-MAD, 10 runs (225 atoms): 495 to 1,260 s each on 16 vCPUs (AMD EPYC, Intel Xeon).", "r²SCAN relaxation of the stack in our DFT code, 10 runs (225 atoms): 121 to 373 s each on 16 vCPUs (AMD EPYC, Intel Xeon)."]}